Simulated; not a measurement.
{"conductor": "Ir (fcc)", "grain_boundary": "asymmetric 52.2° boundary (3 -4 0)/(2 -11 10) (Σ75)", "guest": "O", "series": ["One O atom in each repeat of the asymmetric 52.2° boundary (3 -4 0)/(2 -11 10) (Σ75) of Ir (fcc)"], "method_of_the_energies": "Plane-wave PAW DFT in our DFT code, at 0 K, without vibrations or spin–orbit coupling. The periodic cell has 241 atoms, and two boundaries about 16 Å apart, which an inversion makes alike. r²SCAN relaxed its atoms (to 0.015 eV/Å, on a coarser mesh, and without the program's test for saddles) and its third vector. The energies are single points on a mesh of 18 k-points in the whole zone, in a single layer along the normal, with a Gaussian smearing of 0.15 eV extrapolated to none, and with the search for lower electronic states on. Those in PBEsol and RPBE are on r²SCAN's structures, scaled evenly to each method's own bulk volume. The plane waves fade out smoothly around 570 eV in r²SCAN, 510 eV in PBEsol and 510 eV in RPBE. The segregation energy is the cost of moving the guest to the boundary from the perfect crystal, so a negative one favours the boundary. In the perfect crystal the guest has the lowest of 4 forms that r²SCAN relaxed, in holes that a learned potential proposed or in an atom's place. That cell is fixed, and has 144 sites and 70 k-points. Any of the host's atoms that are gained or lost count at the bulk's energy. The clean boundary has the same cutoffs and k-points.", "method_of_the_resistance": "Landauer transmission at zero bias between two semi-infinite perfect crystals, from plane-wave PAW DFT in our DFT code, in r²SCAN, PBEsol, LAK (the meta-GGA of Lebeda, Aschebrock and Kümmel) and PBEsol+SOC (with spin–orbit coupling), all on one structure. The junction's potential comes from a slab of 355 atoms, with about 15 Å or more of each crystal, k-points that span 38 Å or more, a Gaussian smearing of 0.1 eV and no search for lower electronic states. Each crystal's potential comes from a bulk run of its own. The plane waves fade out smoothly around 570 eV in r²SCAN, 510 eV in PBEsol, 570 eV in LAK and 510 eV in PBEsol+SOC. The conductance per area, G, is averaged over the electrons' energies at 300 K, with the atoms at rest, and is summed over 42 inequivalent k-points in r²SCAN, on a fixed mesh of 10×8. With G₁ and G₂ the perfect crystals' ballistic conductances, the specific resistance is 1/G − (1/G₁ + 1/G₂)/2, a formula that takes the arriving electrons' directions to be randomised. 1 fΩ m² is 10⁻¹⁵ Ω m². The junction is one boundary of the periodic cell, cut midway to the next on each side, and not relaxed again. The program's second, refined self-consistent run was left out.", "structure_found_by": "The clean boundary is the lowest that r²SCAN relaxed after a search on learned potentials. The learned potential PET-MAD relaxed one O atom in each of 183 of the boundary's holes, which gave 132 unlike sites that lie within 4 Å of its plane and beside a disturbed atom. This series takes that potential's three lowest, and others spread evenly over its ranks. This one was number 68 from the lowest, and r²SCAN relaxed it, with no annealing. The guests repeat with the cell.", "tests": "For three lone O and C atoms at such boundaries in Ru and Cu, finer meshes at the boundary changed the segregation energy by at most 0.025 eV (2.5%). A finer sum over k-points, with 15 Å of each crystal in place of 11, changed the added resistance by at most 3% of itself. Thicker grains weren't tested with a guest. Without one, grains about 1.7 times as thick changed the resistance by 7% in MoSi2, by 4% in Cu and by under 2% in seven other conductors. On 15 ordered grain boundaries in 11 conductors, 25 Å of each crystal in the slab changed the resistance by at most 0.5%. As a second code, SIESTA with TBtrans repeated 21 of our smaller general boundaries and faults in PBEsol, on the same structures and by the same formula. Of those, 9 had guests, and all were drawn at random. Our DFT code's whole resistance differed from SIESTA's by a median 0.9%, and by at most 19%.", "lab_check": "We found no usable measurement of what a known amount of an impurity adds to a boundary's resistance. On elemental metals' clean boundaries this method missed its lab check, as in earlier studies, since real polycrystals resisted up to several times as much. These energies haven't been compared with measurements.", "geometry": {"chosen": "At random, from the boundaries with unlike planes on the two sides that fit a small periodic cell, are turned by over 15° and lie over 10° from a symmetric one, leaving out those near Σ3 to Σ11. It stands for a general boundary, but isn't a draw from a real film's.", "lower grain": {"plane": "(3 -4 0)", "along_x": "[4 3 1]"}, "upper grain": {"plane": "(2 -11 10)", "along_x": "[5 0 -1]"}, "disorientation_deg": 52.2, "that_smallest_equivalent_rotation's_axis_from_the_boundary's_normal_deg": 90, "sigma": 75, "largest_strain_of_either_grain_in_the_plane_percent": 0.0, "r²SCAN_lattice_constants_A": [3.845, 3.845, 3.845]}, "guests_per_nm2": 0.9, "segregation_energy_eV": {"r²SCAN": -0.59, "PBEsol": -0.59, "RPBE": -0.38}, "resistance": {"r²SCAN": {"specific_resistance_fOhm_m2": 0.667, "conductance_per_fOhm_m2": 0.8616, "perfect_crystal's_ballistic_conductance_per_fOhm_m2": {"lower grain": 2.04, "upper grain": 2.01}, "percent_of_channels_reflected": {"lower grain": 57.8, "upper grain": 57.1}, "percent_that_must_reflect_for_want_of_a_channel_at_the_same_wavevector_of_this_cell": {"lower grain": 4.0, "upper grain": 3.0}, "change_in_the_resistance_on_every_other_k_point_percent": -0.2}, "PBEsol": {"specific_resistance_fOhm_m2": 0.649, "conductance_per_fOhm_m2": 0.8788, "perfect_crystal's_ballistic_conductance_per_fOhm_m2": {"lower grain": 2.06, "upper grain": 2.03}, "percent_of_channels_reflected": {"lower grain": 57.3, "upper grain": 56.7}, "percent_that_must_reflect_for_want_of_a_channel_at_the_same_wavevector_of_this_cell": {"lower grain": 4.0, "upper grain": 3.0}, "change_in_the_resistance_on_every_other_k_point_percent": 0.0}, "LAK": {"specific_resistance_fOhm_m2": 0.701, "conductance_per_fOhm_m2": 0.831, "perfect_crystal's_ballistic_conductance_per_fOhm_m2": {"lower grain": 2.01, "upper grain": 1.97}, "percent_of_channels_reflected": {"lower grain": 58.6, "upper grain": 57.9}, "percent_that_must_reflect_for_want_of_a_channel_at_the_same_wavevector_of_this_cell": {"lower grain": 4.0, "upper grain": 3.0}, "change_in_the_resistance_on_every_other_k_point_percent": -0.3}, "PBEsol+SOC": {"specific_resistance_fOhm_m2": 0.69, "conductance_per_fOhm_m2": 0.8283, "perfect_crystal's_ballistic_conductance_per_fOhm_m2": {"lower grain": 1.95, "upper grain": 1.92}, "percent_of_channels_reflected": {"lower grain": 57.5, "upper grain": 56.9}, "percent_that_must_reflect_for_want_of_a_channel_at_the_same_wavevector_of_this_cell": {"lower grain": 4.0, "upper grain": 3.0}, "change_in_the_resistance_on_every_other_k_point_percent": -0.1}}, "its_range_across_methods_as_percent_of_their_mean": 7.7, "resistivity_that_one_such_boundary_across_a_line_every_10_nm_would_add_uOhm_cm": {"r²SCAN": 6.67, "PBEsol": 6.49, "LAK": 7.01, "PBEsol+SOC": 6.9}, "the_clean_boundary": {"r²SCAN_energy_J_m2": 1.83, "specific_resistance_fOhm_m2": {"r²SCAN": 0.587, "PBEsol": 0.573, "LAK": 0.616, "PBEsol+SOC": 0.612}}, "added_resistance": {"fOhm_m2": {"r²SCAN": 0.08, "PBEsol": 0.076, "LAK": 0.085, "PBEsol+SOC": 0.079}, "as_percent_of_the_clean": {"r²SCAN": 13.6, "PBEsol": 13.3, "LAK": 13.8, "PBEsol+SOC": 12.8}, "agreement": "Every method has the resistance rise.", "fOhm_m2_on_every_other_k_point": {"r²SCAN": 0.078, "PBEsol": 0.075, "LAK": 0.082, "PBEsol+SOC": 0.078}}, "the_boundary": {"about": "In r²SCAN, against the perfect crystal with as many atoms. An atom is disturbed if its dozen or so nearest neighbours lie, as a root mean square, over 0.27 Å from their places on either side. Those counts, the distances and the holes are of the host's atoms alone. A guest's neighbours reach to 1.25 times its shortest bond to another element, allowing for the atoms' sizes.", "guests": [{"height_over_the_boundary's_plane_A": 2.5, "neighbours_A": [["Ir", 1.97], ["Ir", 1.98], ["Ir", 1.98], ["Ir", 2.01]], "Voronoi_volume_A3": 11.1, "Bader_charge_e": -0.94}], "the_guest_in_the_bulk": {"sort": "in an atom's place", "neighbours_A": [["Ir", 1.98], ["Ir", 1.98], ["Ir", 1.98]], "Voronoi_volume_A3": 13.6, "Bader_charge_e": -0.85}, "farthest_that_a_host_atom_moved_A": 0.4, "with_the_guests": {"repeat's_area_A2": 110.9, "excess_volume_A3_per_A2": 0.41, "disturbed_atoms_per_nm2": 39.7, "thickness_of_their_layer_A": 8.1, "change_in_pairs_within_3.28_A_per_nm2": {"Ir–Ir": -26.2}, "shortest_distances_A": {"Ir–Ir": {"here": 2.49, "in_the_bulk": 2.72}}, "roomiest_hole's_distance_to_its_atoms_A": {"here": 2.25, "in_the_bulk": 1.92}}, "clean": {"repeat's_area_A2": 110.9, "excess_volume_A3_per_A2": 0.33, "disturbed_atoms_per_nm2": 36.1, "thickness_of_their_layer_A": 7.7, "change_in_pairs_within_3.28_A_per_nm2": {"Ir–Ir": -25.3}, "shortest_distances_A": {"Ir–Ir": {"here": 2.49, "in_the_bulk": 2.72}}, "roomiest_hole's_distance_to_its_atoms_A": {"here": 2.28, "in_the_bulk": 1.92}}}, "structure": {"repeat_in_the_plane_A": [[9.8028, 0.0, 0.0], [2.2622, 11.3109, 0.0]], "lower_crystal": {"fills_the_heights_below_A": 0.0, "vectors_A": [[0.7541, 3.7703, 0.0], [-9.0487, 3.7703, 0.0], [-2.6392, 0.5278, 0.3845]], "atoms_A": [["Ir", 2.828, 7.277, -0.192]]}, "atoms_between_A": [["Ir", 9.235, 4.031, 0.183], ["Ir", 8.481, 0.264, 0.193], ["Ir", 10.001, 7.808, 0.204], ["Ir", 7.348, 8.321, 0.573], ["Ir", 6.603, 4.567, 0.575], ["Ir", 5.842, 0.793, 0.579], ["Ir", 3.201, 1.326, 0.947], ["Ir", 3.949, 5.091, 0.952], ["Ir", 4.713, 8.861, 0.958], ["Ir", 2.071, 9.398, 1.334], ["Ir", 1.313, 5.62, 1.339], ["Ir", 0.558, 1.847, 1.357], ["Ir", 8.489, 6.149, 1.718], ["Ir", 9.232, 9.92, 1.732], ["Ir", 7.733, 2.361, 1.744], ["Ir", 6.594, 10.443, 2.101], ["Ir", 5.088, 2.911, 2.103], ["Ir", 5.854, 6.671, 2.116], ["Ir", 2.442, 3.424, 2.487], ["Ir", 3.192, 7.208, 2.501], ["Ir", 3.944, 10.976, 2.503], ["Ir", 9.611, 3.963, 2.867], ["Ir", 10.376, 7.776, 2.888], ["Ir", 8.853, 0.184, 2.892], ["Ir", 7.001, 4.482, 3.248], ["Ir", 7.749, 8.243, 3.278], ["Ir", 6.225, 0.695, 3.299], ["Ir", 4.332, 5.022, 3.611], ["Ir", 5.07, 8.749, 3.631], ["Ir", 3.546, 1.256, 3.657], ["Ir", 1.694, 5.57, 4.023], ["Ir", 2.47, 9.336, 4.025], ["Ir", 0.937, 1.737, 4.051], ["Ir", 8.899, 6.087, 4.397], ["Ir", 8.049, 2.251, 4.444], ["Ir", 9.632, 9.873, 4.501], ["Ir", 6.965, 10.287, 4.732], ["Ir", 5.449, 2.855, 4.757], ["Ir", 6.248, 6.566, 4.792], ["Ir", 2.792, 3.419, 5.091], ["Ir", 4.38, 10.882, 5.185], ["Ir", 3.617, 7.073, 5.247], ["Ir", 10.843, 7.688, 5.532], ["Ir", 10.011, 3.891, 5.557], ["Ir", 7.406, 4.445, 5.89], ["Ir", 6.144, 0.705, 5.951], ["Ir", 8.176, 8.197, 6.102], ["Ir", 5.544, 8.598, 6.221], ["Ir", 4.744, 4.846, 6.23], ["Ir", 9.535, 1.484, 6.426], ["Ir", 2.23, 9.992, 6.511], ["Ir", 2.131, 5.447, 6.782], ["Ir", 9.353, 5.983, 6.99], ["Ir", 3.746, 2.152, 7.016], ["Ir", 6.308, 10.866, 7.161], ["Ir", 6.636, 6.447, 7.466], ["Ir", 7.405, 2.576, 7.568], ["Ir", 1.63, 0.42, 7.661], ["Ir", 10.048, 11.223, 7.686], ["Ir", 10.319, 8.513, 7.872], ["Ir", 1.325, 3.158, 7.905], ["Ir", 4.178, 6.578, 8.063], ["Ir", 4.237, 9.176, 8.321], ["Ir", 5.216, 3.904, 8.544], ["Ir", 5.544, 1.076, 8.652], ["Ir", 8.128, 9.64, 8.697], ["Ir", 8.916, 4.315, 9.03], ["Ir", 8.496, 7.054, 9.12], ["Ir", 9.27, 1.622, 9.138], ["Ir", 2.058, 10.25, 9.311], ["Ir", 2.678, 4.989, 9.425], ["O", 2.426, 0.74, 9.479], ["Ir", 2.387, 7.636, 9.512], ["Ir", 3.36, 2.476, 9.577], ["Ir", 6.006, 10.608, 9.812], ["Ir", 6.162, 8.018, 9.831], ["Ir", 6.636, 5.436, 10.084], ["Ir", 7.01, 2.752, 10.183], ["Ir", 7.365, 0.031, 10.34], ["Ir", 9.968, 8.672, 10.536], ["Ir", 10.358, 5.984, 10.615], ["Ir", 0.954, 3.305, 10.651], ["Ir", 3.969, 9.205, 10.987], ["Ir", 1.153, 0.592, 10.988], ["Ir", 4.314, 6.521, 11.042], ["Ir", 4.753, 3.885, 11.23], ["Ir", 5.08, 1.156, 11.326], ["Ir", 7.726, 9.751, 11.514], ["Ir", 8.109, 7.093, 11.689], ["Ir", 8.477, 4.398, 11.732], ["Ir", 8.812, 1.702, 11.894], ["Ir", 11.477, 10.311, 12.049], ["Ir", 2.075, 7.632, 12.166], ["Ir", 2.456, 4.946, 12.23], ["Ir", 2.819, 2.268, 12.339], ["Ir", 5.458, 10.877, 12.488], ["Ir", 5.825, 8.182, 12.643], ["Ir", 6.224, 5.514, 12.782], ["Ir", 6.571, 2.824, 12.884], ["Ir", 6.951, 0.109, 13.02], ["Ir", 9.612, 8.738, 13.212], ["Ir", 9.991, 6.054, 13.299], ["Ir", 10.362, 3.367, 13.378], ["Ir", 0.934, 0.684, 13.578], ["Ir", 3.583, 9.299, 13.684], ["Ir", 3.951, 6.599, 13.785], ["Ir", 4.323, 3.924, 13.919], ["Ir", 4.704, 1.23, 14.03], ["Ir", 7.348, 9.845, 14.183], ["Ir", 7.713, 7.164, 14.344], ["Ir", 8.103, 4.472, 14.416], ["Ir", 8.459, 1.785, 14.565], ["Ir", 11.113, 10.404, 14.712], ["Ir", 1.705, 7.71, 14.841], ["Ir", 2.062, 5.021, 14.954], ["Ir", 2.443, 2.334, 15.067], ["Ir", 5.084, 10.957, 15.192], ["Ir", 5.466, 8.262, 15.344], ["Ir", 5.834, 5.575, 15.465], ["Ir", 6.211, 2.885, 15.578], ["Ir", 6.592, 0.196, 15.721]], "upper_crystal": {"fills_the_heights_above_A": 15.785, "vectors_A": [[9.8028, 0.0, 0.0], [2.2622, 11.3109, 0.0], [0.377, -2.6895, 0.1282]], "atoms_A": [["Ir", 6.592, 0.196, 15.721]]}}, "run_times": ["relaxations of the guest in the boundary's holes, on the learned potential PET-MAD (241 atoms): 737 s on 32 vCPUs (Intel Xeon).", "r²SCAN relaxation of the boundary with its guest, in our DFT code (241 atoms): 470 s on 32 vCPUs (Intel Xeon).", "r²SCAN relaxation of the clean boundary, in our DFT code (239 atoms): 13 s on one H200.", "relaxations of the guest in the perfect crystal's holes, on the learned potential PET-MAD (145 atoms): 149 s on 32 vCPUs (AMD EPYC).", "r²SCAN relaxation of the guest in the perfect crystal, in our DFT code, 4 runs (144 to 145 atoms): 18 to 30 s each on one H200.", "r²SCAN single point of the perfect supercell, in our DFT code, 2 runs (144 atoms): 12 to 70 s each on one H200.", "r²SCAN single point of the guest in the perfect crystal, in our DFT code (144 atoms): 111 s on one H200.", "PBEsol relaxation of the bulk, in our DFT code (1 atoms): 6 s on 16 vCPUs (AMD EPYC).", "PBEsol single point of the guest in the perfect crystal, in our DFT code (144 atoms): 69 s on one H200.", "PBEsol single point of the perfect supercell, in our DFT code (144 atoms): 47 s on one H200.", "RPBE relaxation of the bulk, in our DFT code (1 atoms): 9 s on 16 vCPUs (AMD EPYC).", "RPBE single point of the guest in the perfect crystal, in our DFT code (144 atoms): 69 s on one H200.", "RPBE single point of the perfect supercell, in our DFT code (144 atoms): 40 s on one H200.", "r²SCAN single point of the bicrystal with its guests, in our DFT code (241 atoms): 100 s on one H100.", "r²SCAN single points of the grains' perfect crystals, in our DFT code (1 atoms): 13 s on one H200.", "PBEsol single point of the bicrystal with its guests, in our DFT code (241 atoms): 60 s on one H100.", "PBEsol single points of the grains' perfect crystals, in our DFT code (1 atoms): 9 s on one H200.", "RPBE single point of the bicrystal with its guests, in our DFT code (241 atoms): 51 s on one H100.", "RPBE single points of the grains' perfect crystals, in our DFT code (1 atoms): 13 s on one H200.", "r²SCAN single point of the bicrystal, in our DFT code (239 atoms): 85 s on one H200.", "PBEsol single point of the bicrystal, in our DFT code (239 atoms): 45 s on one H200.", "RPBE single point of the bicrystal, in our DFT code (239 atoms): 49 s on one H200.", "r²SCAN transmission in our DFT code (355 atoms): 378 s on one H100.", "PBEsol transmission in our DFT code (355 atoms): 316 s on one H100.", "LAK transmission in our DFT code (355 atoms): 432 s on one H100.", "transmission in our DFT code, with no result as it ran out of memory: 238 s on one H100.", "PBEsol+SOC transmission in our DFT code, in which at least one calculation stopped for want of memory, 2 runs: 6 to 1,387 s each on 32 vCPUs (Intel Xeon).", "PBEsol+SOC transmission in our DFT code, 2 runs (354 to 355 atoms): 4,566 to 5,207 s each on one H100.", "r²SCAN transmission in our DFT code (354 atoms): 348 s on one H200.", "PBEsol transmission in our DFT code (354 atoms): 281 s on one H200.", "LAK transmission in our DFT code (354 atoms): 348 s on one H200.", "transmission in our DFT code, with no result as it ran out of memory: 138 s on one H200.", "r²SCAN relaxation of the boundary with its guests taken out again, in our DFT code (239 atoms): 325 s on 32 vCPUs (AMD EPYC)."]}